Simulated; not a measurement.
{"formula": "Zr4RhZn", "space_group": "I422", "property": "relaxed structure and formation energy", "method": {"name": "r²SCAN", "program": "dft", "known_error": "On alloys and other crystals with few anions or none in our tests, it missed measured formation enthalpies by 0.05 eV per atom and volumes by 1.5% on average. Its competing phases and elements may have used any of our builds. Put on one zero, their energies agreed within 0.13 meV per atom in nine of ten, but about one magnetic run in fifty ended in another state."}, "notes": ["A learned potential took the relaxation's first steps, and DFT finished it. No distortion of lower symmetry was looked for, except any that an order of spins or orbitals brings, so the crystal may be unstable against one.", "The hull is built from a list of measured and predicted phases of these elements, in the same method. Most of those were relaxed by a learned potential and then loosely by DFT, which in a few left the potential's cell as it was.", "In our tests the cohesive energies of 22 transition metals missed by 0.4 eV per atom on average, and a compound carries its elements' errors in proportion.", "The states at the Fermi level are averaged over about 0.1 eV.", "The formation energy is relative to ω-Zr (lower in r²SCAN than its usual form), fcc Rh and hcp Zn."], "structure": {"cell": {"a": 6.679, "c": 5.309}, "sites": [["Zr", "8j", 0.1596, 0.6596, 0.25], ["Rh", "2a", 0, 0, 0], ["Zn", "2b", 0, 0, 0.5]], "relaxed_in": "r²SCAN", "before_relaxation": {"source": "a calculated one from the Alexandria database", "space_group": "I422", "cell": {"a": 6.714, "c": 5.319}, "sites": [["Zr", "8j", 0.1588, 0.6588, 0.25], ["Rh", "2a", 0, 0, 0], ["Zn", "2b", 0, 0, 0.5]]}}, "values": {"formation_energy_eV_per_atom": -0.392, "energy_above_hull_meV_per_atom": 17, "cohesive_energy_eV_per_atom": 5.34, "band_gap_eV": 0.0, "states_at_fermi_level_per_eV_per_atom": 0.91, "unenhanced_sommerfeld_coefficient_mJ_per_K2_per_mol_of_atoms": 2.14, "density_g_per_cm3": 7.48, "volume_Å3_per_atom": 19.74, "magnetic_order": "none", "dimensions_of_bonding": 3, "is_polar": false, "nearest_neighbours_Å": {"Rh–Zn": 2.65, "Zr–Rh": 2.84}, "neighbours": {"Zr": "2 Rh at 2.84 Å, 2 Zn at 2.84 Å and 11 Zr at 3.01 to 3.55 Å", "Rh": "2 Zn at 2.65 Å and 8 Zr at 2.84 Å", "Zn": "2 Rh at 2.65 Å and 8 Zr at 2.84 Å"}, "lowest_mixture_of_other_formulas": [{"formula": "Zr7Rh3", "space_group": "P6_3mc", "share_of_atoms": 0.556, "formation_energy_eV_per_atom": -0.532, "structure_is_from": "Alexandria"}, {"formula": "ZrZn", "space_group": "Pm-3m", "share_of_atoms": 0.333, "formation_energy_eV_per_atom": -0.322, "structure_is_from": "the Materials Project"}, {"formula": "Zr", "share_of_atoms": 0.111}], "energy_above_that_mixture_meV_per_atom": 10}, "notes_on_the_results": {"notes": ["The crystal lies 17 meV per atom above another structure of this formula, one built by analogy with a form of Zr₄AgZn, in space group P4/mmm. That structure has a formation energy of −0.409 eV per atom and 19.9 Å³ per atom, and is listed with 6 atoms in its primitive cell. On its own mesh of k-points, that structure's gap is zero in r²SCAN.", "No lower state came from starting with parallel or opposed spins."]}, "run_times": {"relaxation_and_ground_state": ["The learned potential PET-MAD, first guess at the structure, which DFT may not use (6 atoms): 11 s on 4 vCPUs (AMD EPYC).", "r²SCAN single point, 16 runs: from 12 s (6 atoms, 256 k-points, spin-polarised, light settings) to 42 s (12 atoms, 128 k-points, spin-polarised, light settings) on 4 vCPUs, summing to 6.3 min.", "r²SCAN relaxation (6 atoms, 7×7×7 k-mesh, 5 steps): 23 s on 4 vCPUs (Intel Xeon).", "r²SCAN single point with band energies (6 atoms, 360 k-points, bands at 216 k-points): 66 s on 4 vCPUs (Intel Xeon).", "Together these used 32 vCPU-minutes."]}}